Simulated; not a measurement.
{"formula": "Bi4(P2Se6)3", "space_group": "P2_1/c", "property": "refractive index and optical absorption", "method": {"name": "r²SCAN+rVV10 by independent particles, moved to HSE06's gap, without excitons, local fields, phonons or spin–orbit coupling", "program": "dft", "known_error": "In our tests on 54 crystals with direct gaps over 1.2 eV, it missed the refractive index measured below the gap by 3% on average, while Abbe numbers were about a quarter too high, and absorption near the edge was often only half the measured."}, "notes": ["Local fields would lower the index and the absorption most for light polarised perpendicular to its layers. In our tests on four layered semiconductors, that index less the one within the layers was 0.2 to 0.6 too high, so a large birefringence may be half the real one, and a small one many times too small or of the wrong sign. If p, d or f levels of Bi form a band edge, spin–orbit coupling mixes them, which can brighten a weak or forbidden transition, though not one that parity forbids, and can shrink the spread between polarisations.", "The onsets share the error of HSE06's gap. In our tests on 56 compounds of Tl, Pb or Bi, HSE06 without spin–orbit coupling missed the measured gap by 0.5 eV on average, and was usually too wide.", "The remaining notes are on the crystal's structure and ground state.", "Without spin–orbit coupling, the gap in r²SCAN+rVV10 of a compound of Pb, Bi or Po can be far wider than the real one, as it is in PbTe and Bi₂Te₃.", "With spin–orbit coupling a gap in r²SCAN+rVV10 is usually too narrow, so it needn't be nearer the real one than the gap without."], "caution": "Some of these results are doubtful; see the notes after them.", "values": {"refractive_index_at_long_wavelengths": 3.07, "electronic_permittivity": 9.41, "refractive_index_at_589_nm": 3.63, "refractive_index_at_589_nm_by_polarisation": {"perpendicular to the ab plane": 3.4, "along b": 3.69, "along a": 3.78}, "birefringence_at_long_wavelengths": 0.233, "birefringence_at_589_nm": 0.378, "abbe_number": null, "onset_of_direct_absorption_at_1_per_μm_eV": 2.2, "onset_above_band_gap_eV": 0.26, "onset_of_direct_absorption_at_10_per_μm_eV": 2.56, "direct_absorption_at_589_nm_per_μm": 0.51, "efficiency_of_an_ideal_solar_cell_0.5_μm_thick_by_direct_absorption_percent": 17.8}, "structure": {"cell": {"a": 9.601, "b": 7.463, "c": 22.839, "beta": 113.1}, "sites": [["Bi", "4e", 0.0705, 0.0813, 0.3366], ["Bi", "4e", 0.3872, 0.1848, 0.6474], ["P", "4e", 0.0755, 0.062, 0.1446], ["P", "4e", 0.2456, 0.6583, 0.6863], ["P", "4e", 0.4251, 0.5587, 0.9532], ["Se", "4e", 0.1218, 0.1527, 0.0624], ["Se", "4e", 0.1491, 0.0545, 0.88], ["Se", "4e", 0.1522, 0.2363, 0.7206], ["Se", "4e", 0.1588, 0.6399, 0.1092], ["Se", "4e", 0.2015, 0.5889, 0.9571], ["Se", "4e", 0.2211, 0.7398, 0.2713], ["Se", "4e", 0.4288, 0.1333, 0.3816], ["Se", "4e", 0.4695, 0.5448, 0.7034], ["Se", "4e", 0.4712, 0.1828, 0.0516]], "relaxed_in": "r²SCAN+rVV10", "starting_structure": "a calculated one from the Materials Project"}, "ground_state": {"method": "r²SCAN+rVV10", "program": "dft", "energy_above_hull_meV_per_atom": 0, "magnetic_order": "none"}, "notes_on_the_results": {"notes": ["Every transition is moved up by 0.39 eV, which makes the least direct gap 1.94 eV, as in HSE06. That is also its band gap.", "The transition across r²SCAN+rVV10's least direct gap, at Γ, is forbidden or nearly so: its Kane energy 2|p|²/m is under 0.01 eV. The first transition at that point whose mean Kane energy is 1 eV or more lies 0.85 eV higher.", "Some polarisation reaches 1 per μm at 2.13 eV, and at 2.26 eV all of them do, a spread of 0.14 eV. The first polarisation lies at 29° from c and the last at 35° from c, 64° apart.", "Up to 9 eV, the mean ε₂, smoothed by 0.1 eV, has a peak of 15 at 3.5 eV.", "Light of 589 nm lies above the direct gap, so the index there is the real part of a complex one, which we haven't tested and which can change fast with the wavelength. The mean index rises by 0.6558 from 656 to 486 nm, for an Abbe number of 4.0, which doesn't count, since the crystal absorbs at or near those wavelengths.", "Sunlight (AM1.5G) offers 16.1 mA/cm² above the band gap of 1.94 eV, of which a film 500 nm thick on a mirror, with no reflection at its front, absorbs 11.8. With only the radiative loss of a perfect absorber with that gap, a film's efficiency would be 17.8%.", "Spin–orbit coupling, which is left out, narrows the least direct gap by 0.40 eV, and may move the onsets by as much. The absorption at 589 nm could then be much stronger. A solar cell's efficiency could be far from this one.", "The remaining notes are on the crystal's structure and ground state.", "The ground state's band edges weren't searched for again with spin–orbit coupling, so its gap with that may be too wide."]}, "run_times": {"this_property": ["HSE06 single point with band energies (56 atoms, 4 k-points, bands at 3 k-points): 82 s on 32 vCPUs (AMD EPYC).", "r²SCAN+rVV10 single point with independent-particle optics (56 atoms, 12 k-points, 646 bands, k·p interpolation between the k-points): 7.1 min on 4 vCPUs (Intel Xeon 6975P-C).", "r²SCAN+rVV10 single point with independent-particle optics (56 atoms, 12 k-points, 1 k-point for the optics, 99 empty bands): 2.8 min on 16 vCPUs (Intel Xeon).", "Together these used 2.0 vCPU-hours."]}}